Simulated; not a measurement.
{"formula": "Nb2InC", "space_group": "P6_3/mmc", "property": "phonon-limited electrical resistivity", "method": {"name": "Harmonic phonons and their coupling to the electrons by linear response in r²SCAN, without spin–orbit coupling, and then the Boltzmann equation, whose result our own script scales to the converged plasma energy", "program": "dft", "known_error": "In our tests it gave 0.35 to 1.6 times the measured resistivities of 37 compounds, and typically 0.85 times."}, "notes": ["The mesh of phonons stands for a supercell 13 Å wide. The electrons' smearing of 0.4 eV, with which the phonons were calculated, can hide a weak charge-density wave. For the sums over the Fermi surface, the phonons and their coupling were interpolated onto a much denser mesh.", "The resistivity that is given without an axis is the inverse of the conductivity's mean over directions, the mean free path is a mean too, and the plasma energy a root mean square.", "The wire is a square one along the best of three directions at right angles, whose walls scatter every electron diffusely. Wires in other directions may differ: in our two tests on cubic metals, they gave up to 7% more in NiAl, and about twice as much in ReO₃.", "In our tests on 20 superconductors, λ in r²SCAN was typically 1.5 times the value inferred from experiment."], "caution": "Some of these results are doubtful; see the notes after them.", "structure": {"cell": {"a": 3.179, "c": 14.454}, "sites": [["Nb", "4f", "1/3", "2/3", 0.5826], ["In", "2c", "1/3", "2/3", 0.25], ["C", "2a", 0, 0, 0]], "relaxed_in": "r²SCAN", "starting_structure": "a calculated one from the Materials Project"}, "values": {"resistivity_300K_microohm_cm": 24, "resistivity_by_axis_300K_microohm_cm": {"a": 20, "c": 41}, "resistivity_rise_300K_percent_per_K": 0.4, "resistivity_77K_microohm_cm": 2.8, "resistivity_of_8nm_wire_along_best_of_three_axes_300K_microohm_cm": 33, "current_weighted_mean_free_path_300K_nm": 6.5, "drude_lifetime_300K_fs": 11, "electronic_thermal_conductivity_by_wiedemann_franz_300K_W_per_m_K": 31, "plasma_energy_eV": 4.2, "plasma_energy_by_axis_eV": {"a": 4.7, "c": 3.2}, "root_mean_square_fermi_speed_1e6_m_per_s": 0.5, "states_of_both_spins_at_fermi_level_per_eV_per_atom": 0.43, "electron_phonon_coupling_lambda": 0.39, "transport_electron_phonon_coupling": 0.41, "phonon_energy_below_which_half_of_the_transport_coupling_lies_meV": 22, "phonon_energy_below_which_half_of_the_resistivity_at_77K_lies_meV": 20}, "ground_state": {"method": "r²SCAN", "program": "dft", "energy_above_hull_meV_per_atom": 0, "magnetic_order": "none"}, "notes_on_the_results": {"notes": ["In μΩ cm, the resistivity is 1207 times the transport coupling, λ_tr, over the square of the plasma energy in eV, times 0.89 for how fully 300 K excites the phonons, and times 0.97 for the rest: the current favours the states that scatter least, and the bands change within kT of the Fermi level. The rise with temperature and the value at 77 K are by Ziman's formula, which at 77 K lay 10 to 80% above the full Boltzmann equation in our tests.", "The mean free path isn't scaled to the converged plasma energy, and its convergence with the mesh for the Fermi surface wasn't checked. With an eighth of the points on the mesh for the Fermi surface, the resistivity comes out within 1%, and the wire's differs by under 1%. The full mesh's density of states is within 3% of the converged one. The phonons' own mesh wasn't refined. At q = (0, 0, 0.5) and q = (0.5, 0, 0.5) in the reciprocal axes of the cell that is given, where a distortion would double the primitive cell, the phonons are merely interpolated, so an instability there could be missed."]}, "run_times": {"this_property": ["r²SCAN single point, 2 runs (8 atoms): 5 s (98 k-points) and 15 s (1,024 k-points) on 4 vCPUs (AMD EPYC).", "r²SCAN relaxation (8 atoms, 432 k-points, 6 steps): 16 s on 4 vCPUs (AMD EPYC).", "r²SCAN relaxation (8 atoms, 1,024 k-points, 4 steps): 7 s on 16 vCPUs (AMD EPYC).", "r²SCAN DFPT electron–phonon coupling with its ground state, Boltzmann resistivity and Eliashberg equations (8 atoms, 432 k-points, 16-point q-mesh, 8,192-point fine k- and q-mesh): 10 min on 60 vCPUs (Intel Xeon).", "Together these used 10 vCPU-hours."]}}